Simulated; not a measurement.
{"formula": "Cu3TaS4", "space_group": "P-43m", "property": "piezoelectric response", "method": {"name": "r²SCAN, from the Berry phases and stresses of strained cells, the Born charges and the vibrations at Γ, at 0 K", "program": "dft", "known_error": "In our tests of r²SCAN on three crystals like wurtzite, d₃₃ was 2 to 20% from the measured one, and a soft crystal's coefficients, or those whose electrons' and atoms' parts largely cancel, can be much further off."}, "notes": ["The coefficients are the independent ones of one domain, in Voigt's notation, with x along a and y in the plane of a and b. e is for a held strain, and d for a free crystal.", "The values leave out spin–orbit coupling.", "The remaining notes are on the crystal's structure and ground state.", "r²SCAN puts Cu's and Ag's filled d levels too high, so such a compound's gap is typically 0.6 to 1.1 eV too narrow, and can close."], "values": {"largest_longitudinal_e_C_per_m2": 0.11, "largest_longitudinal_d_pC_per_N": 2.9, "largest_shear_d_pC_per_N": 5.0, "size_of_hydrostatic_d_pC_per_N": 0.0, "largest_longitudinal_g_mV_m_per_N": 52.8, "largest_thickness_coupling_k2_percent": 0.4, "largest_shear_thickness_coupling_k2_percent": 0.9, "largest_clamped_film_e31f_C_per_m2": 0.13, "largest_harvesting_figure_GPa": 0.3, "e_C_per_m2": {"e14": -0.1}, "d_pC_per_N": {"d14": -5.0}, "elastic_constants_GPa": {"C11": 97.6, "C12": 14.8, "C44": 19.9}}, "structure": {"cell": {"a": 5.493}, "sites": [["Cu", "3c", 0, 0.5, 0.5], ["Ta", "1b", 0.5, 0.5, 0.5], ["S", "4e", 0.2576, 0.2576, 0.2576]], "relaxed_in": "r²SCAN", "starting_structure": "a calculated one from the Materials Project"}, "ground_state": {"method": "r²SCAN", "program": "dft", "energy_above_hull_meV_per_atom": 0, "magnetic_order": "none"}, "notes_on_the_results": {"notes": ["The longitudinal e is largest in size along [111], at −0.11 C/m². Of that, +0.07 comes from the electrons with the atoms held, and −0.18 from the atoms' shifts, to which the vibration at 413 cm⁻¹ (81% S and 17% Ta, by kinetic energy) gives −0.27.", "A plate's most nearly longitudinal thickness vibration has a coupling k² of up to 0.4%, with the plate's normal along [111]. Along it, the static permittivity with the cell held is 6.1, and the stiffness against stretching is 69 GPa. A shear thickness vibration's k² is up to 0.9%, with the normal along [110].", "In a film that its substrate holds in the plane, the transverse coefficient e₃₁,f, which is the charge on its faces for a stretch in the plane, is up to 0.13 C/m² in size, with the film's normal along (x, y, z) = (0.39, 0.39, 0.84). The harvesting figure e₃₁,f²/ε is up to 0.3 GPa, with the normal along (x, y, z) = (0.39, 0.39, 0.84), where the film's relative permittivity is 6.1.", "In size, the largest longitudinal d is 2.9 pC/N, along [111]. The largest voltage coefficient g of a plate with electrodes on its faces, which is d over the free crystal's permittivity, both along its normal, is 52.8 mV m/N, along [111]. The largest shear coefficient of any cut is 5.0 pC/N in size, with the field along [001], and the shear in the plane normal to the field. The crystal isn't polar, so an equal pressure on all sides gives no polarisation."]}, "run_times": {"this_property": ["r²SCAN DFPT Γ-point phonons, permittivity and Born charges with their ground state (8 atoms, 5×5×5 k-mesh, 6×6×6 k-mesh for the field's response in a reduced basis): 7.3 min on 16 vCPUs (Intel Xeon).", "r²SCAN single point with Berry-phase polarisation, 3 runs (8 atoms, 5×5×5 k-mesh): 9 to 17 s each on 4 vCPUs (AMD EPYC), summing to 42 s.", "Together these used 2.0 vCPU-hours."]}}